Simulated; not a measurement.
{"material": "amorphous Y₅₀Ta₃₄Al₁₆ oxide", "family": "amorphous high-κ oxides", "design": {"base": "Y", "second": "Ta", "second_percent": 34, "third": "Al", "third_percent": 16, "fourth": null, "fourth_percent": 0, "nitrogen": 0}, "nominal_atomic_percent": {"Al": 5.63, "O": 64.79, "Ta": 11.97, "Y": 17.61}, "method": "One cell of this glass, which learned potentials quenched from the melt and DFT then relaxed. One cell's values scatter about the glass's. Springs kept the hot anions from pairing. So fast a quench leaves more disorder than a real glass has, and the composition may really crystallise or unmix. VASP then calculated the cells in r²SCAN+rVV10 at one k-point, without spin. A cell counts as relaxed if no force is over 0.15 eV/Å. A learned potential proposes how the ions follow a strain or a field, and directions in which it slides are pinned. That can leave one cell's modulus a fifth too high. The moduli are Voigt's averages, an upper bound. Neighbours are counted within 1.32 times the cation's usual distance to its three nearest anions, and their means are over the cations. The mean bond length averages each kind of bond's median. The formation energy is from the elements' crystals and molecules, whose runs had their own cutoff and k-meshes, with no correction. The electrons' responses are plain r²SCAN's. The spectrum is of independent electrons on a finer mesh, with the empty bands raised by HSE06's shift. Tauc's line is fitted where α is 30,000 to 200,000 per cm, and no gap is given where it ends well below the cells' lowest transitions. The index is at 633 nm, from ε∞ in a finite field, with that spectrum's dispersion.", "check_against_measurements": {"summary": "Against measurements on dense films and bulk glasses of oxides and oxynitrides, this method's mean error, and its root-mean-square error in a change, were: density 1% low and 5% (45 cases); Young's modulus 18% low and 21% (29 cases); index 1% high and 3% (34 cases); dielectric constant κ 3% low and 37% (76 cases); Tauc gap 13% low and 23% (31 cases, and 1 with no value). Over amorphous materials of all sorts, they were 1% high and 2% for 50 bond lengths, and 1% high and 13% for 53 coordination numbers. No formation energy or thermal conductivity was compared.", "properties": {"density": {"bar": "met", "least_change_taken_as_resolved": "12%"}, "Young's modulus": {"bar": "missed, with an error in a change of 21% (23% among films), against a bar of 11% and 64% for predicting no change", "least_change_taken_as_resolved": "26%"}, "refractive index": {"bar": "missed, with an error in a change of 4.1% among films, against a bar of 3.5% and 19% for predicting no change", "least_change_taken_as_resolved": "7%"}, "dielectric constant κ": {"bar": "missed, with an error in a change of 37% (45% among films), against a bar of 15% and 90% for predicting no change", "least_change_taken_as_resolved": "57%"}, "Tauc gap": {"bar": "missed, with an error in a change of 23%, against a bar of 9% and 39% for predicting no change", "least_change_taken_as_resolved": "26%"}, "mean bond length": {"bar": "missed, with an error in a change of 2.7% among films, against a bar of 2% and 22% for predicting no change", "least_change_taken_as_resolved": "4%"}, "mean coordination number": {"bar": "missed, with an error in a change of 13% (15% among films), against a bar of 10% and 69% for predicting no change", "least_change_taken_as_resolved": "17%"}}}, "atoms_in_the_cell": {"Al": 5, "O": 63, "Ta": 12, "Y": 17}, "density_g_per_cm3": 6.487, "youngs_modulus_gpa": 123.097, "mean_coordination": 6.176, "mean_bond_length_angstrom": 2.151, "formation_energy_ev_per_atom": -3.498, "static_dielectric_constant": 18.727, "refractive_index": 2.045, "tauc_gap_ev": 4.901, "bulk_modulus_gpa": 104.37, "shear_modulus_gpa": 47.22, "electronic_dielectric_constant": 4.047, "hse06_gap_between_levels_at_gamma_ev": 4.589, "failures": [], "structure_from_the_learned_potential": {"cubic_cell_side_angstrom": 10.75, "positions_angstrom": {"Al": [[9.896, 1.825, 0.756], [1.06, 6.419, 3.058], [0.532, 4.568, 0.1], [2.525, 3.651, 7.122], [2.576, 3.29, 9.876]], "O": [[2.384, 10.2, 9.265], [2.32, 1.926, 7.651], [0.543, 6.073, 1.34], [0.927, 1.568, 1.345], [2.655, 10.129, 6.467], [3.286, 10.491, 1.233], [7.236, 4.08, 5.847], [10.621, 0.478, 10.0], [2.47, 5.266, 3.231], [8.529, 2.113, 10.37], [4.832, 3.375, 0.829], [0.811, 3.198, 9.605], [1.359, 4.948, 6.806], [10.743, 5.765, 9.599], [3.128, 7.559, 1.025], [3.224, 9.927, 3.94], [1.339, 1.82, 4.536], [7.987, 0.819, 8.05], [8.005, 9.158, 6.798], [10.579, 0.184, 7.076], [0.412, 9.99, 4.388], [3.072, 1.684, 10.434], [2.078, 7.854, 3.451], [5.275, 4.693, 3.586], [0.948, 9.463, 1.114], [7.524, 9.896, 10.11], [8.391, 4.63, 3.755], [6.33, 9.681, 4.46], [8.378, 5.368, 0.053], [6.503, 1.885, 4.64], [9.332, 0.434, 1.778], [4.991, 0.837, 2.916], [2.555, 7.375, 6.124], [10.055, 2.597, 6.096], [5.434, 5.913, 0.098], [8.819, 0.391, 4.793], [9.102, 3.995, 8.07], [5.122, 0.107, 8.839], [7.266, 2.861, 2.269], [6.166, 2.631, 9.094], [9.419, 8.313, 0.406], [2.289, 6.818, 8.772], [10.233, 7.734, 3.031], [0.263, 8.248, 8.546], [3.527, 4.041, 8.574], [0.042, 5.215, 3.904], [5.513, 8.956, 1.787], [9.709, 6.32, 7.125], [5.576, 7.956, 8.825], [10.251, 3.619, 1.288], [4.733, 1.034, 6.554], [4.645, 7.391, 3.57], [6.095, 1.075, 0.661], [2.326, 4.449, 0.438], [3.684, 3.575, 5.8], [8.25, 7.492, 8.94], [7.452, 7.21, 4.886], [3.217, 2.547, 2.66], [7.237, 6.901, 2.094], [8.156, 9.206, 2.869], [4.998, 5.907, 6.821], [0.308, 8.031, 5.874], [6.933, 5.324, 8.483]], "Ta": [[3.402, 0.388, 7.882], [8.867, 5.636, 8.943], [10.557, 0.928, 5.391], [6.488, 8.003, 3.462], [3.675, 8.85, 2.277], [9.843, 9.267, 1.872], [1.928, 8.931, 5.078], [1.595, 0.278, 0.111], [0.93, 6.846, 7.371], [4.3, 1.625, 1.361], [6.738, 0.794, 9.575], [6.794, 3.664, 3.958]], "Y": [[9.169, 5.753, 2.132], [1.135, 7.568, 10.491], [6.797, 7.773, 10.698], [6.863, 0.268, 6.146], [9.477, 4.635, 5.718], [1.21, 3.364, 2.896], [3.648, 1.418, 4.595], [6.794, 7.274, 7.199], [9.969, 2.089, 8.405], [4.067, 5.273, 1.67], [9.177, 8.745, 5.007], [3.742, 5.732, 5.037], [4.334, 6.258, 8.971], [5.707, 3.786, 7.302], [7.18, 0.581, 2.793], [9.228, 9.522, 8.658], [6.879, 3.712, 0.112]]}}, "structure_relaxed_by_dft": {"cubic_cell_side_angstrom": 10.73, "positions_angstrom": {"Al": [[9.894, 1.814, 0.735], [1.05, 6.433, 3.045], [0.524, 4.565, 0.087], [2.474, 3.623, 7.105], [2.587, 3.289, 9.868]], "O": [[2.393, 10.16, 9.263], [2.279, 1.892, 7.599], [0.534, 6.065, 1.328], [0.949, 1.587, 1.341], [2.722, 10.073, 6.476], [3.295, 10.517, 1.264], [7.188, 4.251, 5.832], [10.595, 0.489, 10.0], [2.46, 5.282, 3.219], [8.482, 2.088, 10.354], [4.78, 3.379, 0.774], [0.815, 3.19, 9.584], [1.272, 4.898, 6.815], [10.726, 5.752, 9.55], [3.118, 7.558, 1.005], [3.205, 9.928, 3.933], [1.312, 1.817, 4.526], [8.011, 0.801, 8.037], [7.981, 9.108, 6.79], [10.573, 0.146, 7.054], [0.42, 9.954, 4.378], [3.084, 1.677, 10.396], [2.073, 7.857, 3.436], [5.267, 4.721, 3.58], [0.981, 9.459, 1.139], [7.531, 9.874, 10.118], [8.456, 4.508, 3.731], [6.337, 9.665, 4.465], [8.394, 5.342, 0.066], [6.592, 1.928, 4.716], [9.337, 0.464, 1.809], [5.006, 0.895, 2.978], [2.541, 7.331, 6.116], [9.965, 2.556, 6.054], [5.44, 5.903, 0.113], [8.785, 0.331, 4.778], [9.091, 3.975, 8.036], [5.163, 0.098, 8.798], [7.175, 2.878, 2.253], [6.137, 2.611, 9.062], [9.479, 8.32, 0.37], [2.284, 6.786, 8.746], [10.216, 7.726, 3.02], [0.258, 8.224, 8.524], [3.504, 4.02, 8.534], [0.056, 5.24, 3.915], [5.5, 8.963, 1.792], [9.636, 6.33, 7.112], [5.583, 7.922, 8.782], [10.228, 3.607, 1.269], [4.726, 1.116, 6.553], [4.626, 7.408, 3.563], [6.073, 1.064, 0.675], [2.316, 4.47, 0.419], [3.629, 3.578, 5.772], [8.223, 7.46, 8.933], [7.449, 7.178, 4.845], [3.204, 2.574, 2.663], [7.237, 6.88, 2.077], [8.127, 9.191, 2.822], [4.972, 5.878, 6.819], [0.311, 7.998, 5.859], [6.89, 5.258, 8.524]], "Ta": [[3.422, 0.391, 7.889], [8.837, 5.609, 8.933], [10.519, 0.897, 5.368], [6.48, 8.002, 3.43], [3.653, 8.834, 2.285], [9.843, 9.271, 1.869], [1.941, 8.902, 5.086], [1.614, 0.286, 0.114], [0.905, 6.811, 7.366], [4.307, 1.629, 1.386], [6.779, 0.814, 9.587], [6.789, 3.681, 3.967]], "Y": [[9.152, 5.728, 2.14], [1.134, 7.567, 10.466], [6.781, 7.767, 10.67], [6.829, 0.237, 6.176], [9.475, 4.627, 5.714], [1.198, 3.377, 2.892], [3.598, 1.433, 4.603], [6.804, 7.187, 7.151], [9.967, 2.072, 8.362], [4.05, 5.262, 1.668], [9.157, 8.709, 4.997], [3.74, 5.718, 5.017], [4.334, 6.237, 8.96], [5.664, 3.73, 7.256], [7.185, 0.602, 2.826], [9.206, 9.483, 8.644], [6.818, 3.757, 0.077]]}}, "run_times": ["melt and quench on the learned potential PET-MAD-S 1.6 (with VASP's single points, to correct its pressure), 6 runs (97 to 102 atoms): 6,660 to 12,443 s each on 4 vCPUs (AMD EPYC).", "r²SCAN+rVV10 relaxation in VASP, 6 runs (97 to 102 atoms): 446 to 1,040 s each on 16 vCPUs (AMD EPYC, Intel Xeon).", "r²SCAN response to a field in VASP, 4 runs (97 to 102 atoms): 1,659 to 3,430 s each on 16 vCPUs (AMD EPYC).", "r²SCAN+rVV10 force constants in VASP, 4 runs (97 to 102 atoms): 491 to 987 s each on 16 vCPUs (AMD EPYC).", "r²SCAN+rVV10 elastic constants in VASP, 6 runs (97 to 102 atoms): 1,008 to 1,594 s each on 16 vCPUs (AMD EPYC, Intel Xeon).", "HSE06 levels in VASP, 4 runs (97 to 102 atoms): 348 to 423 s each on 16 vCPUs (AMD EPYC).", "r²SCAN optical spectrum in VASP, 4 runs (97 to 102 atoms): 720 to 1,250 s each on 16 vCPUs (AMD EPYC)."]}